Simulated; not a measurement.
{"formula": "Ca4LaZn5", "space_group": "P4/mmm", "property": "orbital make-up of the electronic states", "method": {"name": "r²SCAN, with Löwdin's projections of the states", "program": "our DFT code", "known_error": "In our tests on 61 crystals, our DFT code and VASP agreed within 0.05 eV on a centre and 1 point on a share nine times in ten, but another choice of orbitals often changes a share by 10 to 60% of itself, and typically moves a centre by 0.1 eV, or by 0.3 for an early metal's d and 0.7 for a metal's p."}, "notes": ["Our DFT code projects the states on free atoms' orbitals, made orthogonal by Löwdin's method, and our own script averages over energy, so counts and shares are approximate.", "A shell's centre is the mean energy of the middle 80% of its filled states, over all its element's atoms, and its marks are the means around their 10% and 90% points. Its count includes its share of the bonds, so a formally empty shell has one too.", "In our tests against measurement (in arXiv:1505.05245 and arXiv:2007.11150), r²SCAN put the d states of Zn and Cd 1.6 to 3.2 eV too high.", "Energies are from the Fermi level, and states are counted down to −12 eV, or −17 for La 5d and Zn 3d. A shell may have gaps between its marks, so its centre is a mean and needn't be a level. Weight in a distant band can pull a mark far out, and the centre too.", "Densities of states are of both spins, and are converged to about 5%, except beside narrow peaks and in dips. Those at the Fermi level are averaged over about 0.1 eV, so beside a steep edge they take in its tail.", "The empty d shell of Ca is projected on for the shares, and not for the counts.", "The d shells of Ca and La are wide enough to take in part of the neighbours' states, so their weight in the filled states and at the Fermi level can be too high.", "The f shell of La is empty in the free atom, so its count is mixed in from other states, and its weight in the filled states and at the Fermi level depends much on the projection."], "caution": "Some of these results are doubtful; see the notes after them.", "structure": {"cell": {"a": 3.674, "c": 18.423}, "sites": [["Ca", "2g", 0, 0, 0.2038], ["Ca", "2g", 0, 0, 0.4008], ["La", "1a", 0, 0, 0], ["Zn", "1d", 0.5, 0.5, 0.5], ["Zn", "2h", 0.5, 0.5, 0.1048], ["Zn", "2h", 0.5, 0.5, 0.3034]], "relaxed_in": "r²SCAN", "starting_structure": "a calculated one from the Alexandria database"}, "values": {"filled_shells": {"La 5d": {"electrons_per_atom": 2.9, "centre_eV": -1.54, "lower_mark_eV": -4.3, "upper_mark_eV": -0.2}, "La 4f": {"electrons_per_atom": 0.2, "centre_eV": -0.87, "lower_mark_eV": -3.8, "upper_mark_eV": -0.1}, "Zn 3d": {"electrons_per_atom": 10.0, "centre_eV": -7.17, "lower_mark_eV": -7.2, "upper_mark_eV": -7.1}}, "states_at_the_fermi_level_per_eV_per_atom": 0.68, "mean_states_per_eV_per_atom_in_ranges_from_the_fermi_level": {"−1.5 to 0 eV": 0.63, "−0.3 to 0 eV": 0.72, "0 to 0.3 eV": 0.66, "0 to 1.5 eV": 0.57}, "shares_at_the_fermi_level_percent": {"Ca 3d": 36, "La 5d": 19, "La 4f": 2, "Zn 3d": 1, "the rest": 42}, "states_at_the_fermi_level_per_eV_per_atom_of_its_element": {"Ca 3d": 0.61, "La 5d": 1.29, "La 4f": 0.16, "Zn 3d": 0.007}}, "ground_state": {"method": "r²SCAN", "program": "our DFT code", "energy_above_hull_meV_per_atom": 30, "magnetic_order": "ferromagnetic", "kind_of_order_is_decided_in_this_method": false}, "notes_on_the_results": {"notes": ["Within 1.5 eV of the Fermi level the density of states, per eV and atom and averaged over about 0.1 eV, is highest (0.85) at −0.55 eV. Within 1.5 eV of the Fermi level it is lowest (0.33) at the lower end of that range.", "The rest of the states lies in shells that aren't named, such as most elements' outer s, or in no orbital, as between the atoms. At the Fermi level it is so large that the named shells are a poor description. Most metals' empty p shells aren't projected on, so their neighbours' counts and shares take in part of that weight.", "The remaining notes are on the crystal's structure and ground state.", "The magnetic order is undecided, since a rougher run with opposed spins, which are slight within the atomic spheres, ended near or below parallel spins and wasn't followed up. DFT often gives a metal weak moments that the real one lacks, so this one's may not be real."]}, "run_times": {"this_property": ["Our DFT code, r²SCAN single point with density of states, 2 runs (10 atoms, 300 k-points, 1,296-point k-mesh for the density of states, spin-polarised): 45 to 48 s each on 16 vCPUs (AMD EPYC).", "Of these, the runs added for the analysis of the shells (methods run: r²SCAN) used 12 vCPU-minutes.", "Of these, the runs added for the analysis of the Fermi level (methods run: r²SCAN) used 13 vCPU-minutes.", "A calculation may also rest on runs that weren't added for it."]}}